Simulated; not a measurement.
{"formula": "C15H13ClN4O2", "space_group": "P-1", "property": "orbital make-up of the electronic states", "method": {"name": "r²SCAN+rVV10, with Löwdin's projections of the states", "program": "our DFT code", "known_error": "In our tests on 61 crystals, our DFT code and VASP agreed within 0.05 eV on a centre and 1 point on a share nine times in ten, but another choice of orbitals often changes a share by 10 to 60% of itself, and typically moves a centre by 0.1 eV, or by 0.3 for an early metal's d and 0.7 for a metal's p."}, "notes": ["Our DFT code projects the states on free atoms' orbitals, made orthogonal by Löwdin's method, and our own script averages over energy, so counts and shares are approximate.", "A shell's centre is the mean energy of the middle 80% of its filled states, over all its element's atoms, and its marks are the means around their 10% and 90% points. Its count includes its share of the bonds, so a formally empty shell has one too.", "Energies are from the valence-band top, and states are counted down to −12 eV. A shell may have gaps between its marks, so its centre is a mean and needn't be a level. Weight in a distant band can pull a mark far out, and the centre too.", "The shares of the highest filled and the lowest empty state are means over any states that are degenerate with them. Those within 0.3 eV can differ, since a flatter band nearby can outweigh that state.", "The rest of the states lies in shells that aren't named, such as most elements' outer s, or in no orbital, as between the atoms.", "The remaining notes are on the crystal's structure and ground state.", "In a crystal of molecules, the gap in r²SCAN+rVV10 was typically 35 to 45% narrower than by G₀W₀ in our tests."], "caution": "Some of these results are doubtful; see the notes after them.", "structure": {"cell": {"a": 6.639, "b": 10.067, "c": 11.047, "alpha": 90.99, "beta": 84.62, "gamma": 79.23}, "sites": [["C", "2i", -0.0072, 0.3819, 0.3116], ["C", "2i", 0.0388, 0.5084, 0.7749], ["C", "2i", 0.0798, 0.8297, 0.6018], ["C", "2i", 0.0844, 0.296, 0.9324], ["C", "2i", 0.1258, 0.7191, 0.6811], ["C", "2i", 0.111, 0.6282, 0.0763], ["C", "2i", 0.1328, 0.5223, 0.1553], ["C", "2i", 0.1513, 0.3771, 0.3883], ["C", "2i", 0.2346, 0.434, 0.7889], ["C", "2i", 0.2059, 0.2639, 0.4619], ["C", "2i", 0.2578, 0.3276, 0.8676], ["C", "2i", 0.2596, 0.8938, 0.2373], ["C", "2i", 0.255, 0.4855, 0.4], ["C", "2i", 0.2884, 0.7221, 0.754], ["C", "2i", 0.4074, 0.9907, 0.2416], ["H", "2i", 0.1294, 0.08, 0.5098], ["H", "2i", 0.1243, 0.9245, 0.3026], ["H", "2i", 0.207, 0.8904, 0.1467], ["H", "2i", 0.2428, 0.6518, 0.0214], ["H", "2i", 0.2837, 0.4603, 0.1609], ["H", "2i", 0.3691, 0.4561, 0.7358], ["H", "2i", 0.3323, 0.7914, 0.2586], ["H", "2i", 0.3307, 0.0942, 0.2264], ["H", "2i", 0.4084, 0.2689, 0.8787], ["H", "2i", 0.4099, 0.1624, 0.5743], ["H", "2i", 0.4101, 0.9593, 0.6398], ["H", "2i", 0.454, 0.3202, 0.5289], ["H", "2i", 0.4641, 0.0353, 0.8299], ["O", "2i", 0.1772, 0.9238, 0.5906], ["O", "2i", 0.5162, 0.0144, 0.6413], ["N", "2i", 0.089, 0.167, 0.4625], ["N", "2i", 0.3402, 0.5735, 0.4175], ["N", "2i", 0.3628, 0.2495, 0.5282], ["N", "2i", 0.4238, 0.7251, 0.8125], ["Cl", "2i", 0.1132, 0.1584, 0.0251]], "relaxed_in": "r²SCAN+rVV10", "starting_structure": "a measured one from the Crystallography Open Database"}, "values": {"filled_shells": {"C 2p": {"electrons_per_atom": 2.6, "centre_eV": -5.16, "lower_mark_eV": -9.7, "upper_mark_eV": -1.5}, "H 1s": {"electrons_per_atom": 0.6, "centre_eV": -5.92, "lower_mark_eV": -10.1, "upper_mark_eV": -2.6}, "O 2p": {"electrons_per_atom": 4.7, "centre_eV": -3.74, "lower_mark_eV": -7.9, "upper_mark_eV": -1.0}, "N 2p": {"electrons_per_atom": 3.6, "centre_eV": -4.45, "lower_mark_eV": -8.9, "upper_mark_eV": -1.5}, "Cl 3p": {"electrons_per_atom": 5.1, "centre_eV": -3.16, "lower_mark_eV": -6.5, "upper_mark_eV": -1.4}}, "shares_within_0.3_eV_of_the_valence_band_top_percent": {"C 2p": 53, "N 2p": 34, "O 2p": 10, "Cl 3p": 1, "the rest": 1}, "shares_within_0.3_eV_of_the_conduction_band_bottom_percent": {"C 2p": 75, "N 2p": 16, "O 2p": 3, "Cl 3p": 1, "the rest": 4}, "shares_of_the_highest_filled_state_percent": {"C 2p": 54, "N 2p": 33, "O 2p": 11, "Cl 3p": 1, "the rest": 1}, "shares_of_the_lowest_empty_state_percent": {"C 2p": 75, "N 2p": 16, "O 2p": 3, "Cl 3p": 1, "H 1s": 1, "the rest": 4}}, "ground_state": {"method": "r²SCAN+rVV10", "program": "our DFT code", "energy_above_hull_meV_per_atom": 257, "magnetic_order": "none"}, "notes_on_the_results": {"notes": ["What a shell has below the lowest energy that is counted, as in the 2s bands of N, O and F, is left out, so its count can be short. That limit may run through a band here, so the marks and centres of H 1s may depend on it.", "The remaining notes are on the crystal's structure and ground state.", "Its volume ends 8% smaller than in the measured structure from which it began. The calculation leaves out thermal and zero-point expansion."]}, "run_times": {"this_property": ["Our DFT code, r²SCAN+rVV10 single point with density of states (70 atoms, 36 k-points, 270-point k-mesh for the density of states): 4.1 min on 16 vCPUs (Intel Xeon)."]}}